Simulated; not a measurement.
{"property": "formation energy and charge levels of a defect in a 2D semiconductor or insulator", "host": "monolayer GaS (GaSe type)", "formula": "GaS", "defect": "an adatom of Bi", "symbol": "Bi_ad", "series": ["Adatoms on monolayer GaS, with what is put in changing", "Monolayers with Bi as an adatom, with the host changing"], "method": "Plane-wave PAW DFT in our DFT code, on a free-standing monolayer that repeats only in its plane, with no symmetry and no vibrations. r²SCAN+rVV10 made 119 rough relaxations in a cell of 48 sites at one k-point, from different sites, remade bonds, random moves and net spins, and from the lowest neutral shapes among 120 relaxations in the learned potential PET-MAD and in another. r²SCAN+rVV10 relaxed the lowest few at each charge in the main cell of 144 sites at Γ, and HSE06, which has no dispersion here, relaxed the lowest few of those, and each charge's shape at the next. r²SCAN+rVV10 also tried HSE06's lowest. rev-vdW-DF2 relaxed only r²SCAN+rVV10's lowest, or failing that HSE06's. Each of these three functionals has its own lattice, which is held. Forces were brought under 0.025 eV/Å. The charges from −2 to +2 were tried. The screened hybrid is a single point on HSE06's structure. It is r²SCAN with a share of exact exchange that follows the sheet's calculated screening, from 15% at short range to 100% at long range. Spin–orbit coupling is only in the values that name it, which are single points with any moment along the normal. Each listed charge's lowest state in the main cell was tested by our DFT code's search for lower electronic states. A charged cell is corrected to a lone defect by our own form of the dielectric-slab correction (after Komsa and others, Phys. Rev. X 4, 031044), with r²SCAN+rVV10's static polarisabilities and the far atoms' potentials.", "lab_check_and_known_error": "This kind missed its lab check for levels, sites and ionisation energies, and passed it for the type of doping. The levels were measured by tunnelling in Mo and W dichalcogenides on substrates, while these sheets are free, and are themselves uncertain by 0.1 to 0.35 eV. With spin–orbit shifts added, HSE06's one-electron levels missed 21 measured depths by 0.30 eV on average (14% of the gap, against a mark of 10%), mostly by being shallower, and ordered 87% of clearly different pairs rightly. Its charge transition levels missed 12 by 0.29 eV (15%), the screened hybrid's by 0.27 (14%), and both ordered only 55% rightly. HSE06 had the measured type of doping in 24 of 26 cases, and the site, shape or spin in 10 of 14, some of them measured on thicker crystals, and two hosts' ionisation energies missed by 3% on average. Before doubtful measurements were set aside those were 25 of 29, 10 of 15 and, for three hosts, 6%. No formation energy was checked against a measurement. In r²SCAN+rVV10, and mostly in Mo and W dichalcogenides, a cell about twice as large moved formation energies and levels by 0.02 eV on average (under 1% of the mean energy or gap), though a shallow carrier's can move by 0.2. In that functional VASP repeated 49 formation energies to 0.02 eV on average (0.7% of their mean size), and 99 levels to under 0.01 eV (0.3% of the gap). In 59 cases from across this kind, a search with three times the starts found an HSE06 state that was over 0.1 eV lower (4% of a typical gap) at 10 of 195 charges, by up to 0.85 eV, though at none in a Mo or W dichalcogenide.", "definitions": "A defect counts as named while its guests stay near their sites and no other atom leaves its own by most of a bond. Other defects of the same atoms, such as swaps, weren't searched in full. Charge transition levels are thermodynamic, between the lowest shapes and spins found at each charge, and include the weakly screened energy of charging a sheet in vacuum. Of the band gaps, only the screened hybrid's and G₀W₀'s have that energy too, so a level just beyond another method's edge (a negative depth) can be inside a free sheet's gap. The screened hybrid's depths can be a few tenths of an eV too large, as its gap is mostly wider than G₀W₀'s and lacks spin–orbit coupling. A substrate or a dielectric would narrow the gap, and make donors and acceptors shallower. A carrier spreads over the cell if its mean weight on the outer half of the atoms is over 60% of that on all. A charge that is only such a carrier isn't counted, and a method that doesn't hold a charge has no value for its levels. A defect that is positive at mid-gap acts as a donor, and one that is negative as an acceptor, while a neutral one may still be a deep trap. There two charges are given where a level lies within 0.1 eV, and a neutral defect's spread carrier counts as given up. The screening length is 2π times the in-plane polarisability. One-electron levels are Kohn–Sham eigenvalues above that method's valence band, aligned by the far atoms with no charge correction. They're among the ten bands on either side of the last filled one, less those that spread over the cell. Without spin or spin–orbit coupling each holds two electrons. HSE06's solid reservoirs have r²SCAN+rVV10's cells, which are scaled to its own minimum unless they hold layers, chains or molecules. In a limit that is rich in one of the host's elements, the monolayer sets the other's, and no further compound is considered. A method in which the monolayer is unstable against its elements has no such limits. Heights count from the bent sheet, and nearest atoms are in Å from the defect's middle, with z along the normal. Moments are Hirshfeld's. A small v is a vacancy.", "notes": ["Bi_ad(+1) ended with other moments in r²SCAN+rVV10 with spin–orbit coupling than it started with.", "Bi_ad(0) is counted, in r²SCAN+rVV10 and the runs that start from it, with another shape. There: One Bi lies 3.22 Å beyond the sheet's outer plane of atoms, in a hollow, with 3 S at 3.83 (×2) and 3.85 Å. No covalent bond's length joins the Bi to the sheet.", "Bi_ad(-1) ended with other moments in r²SCAN+rVV10 with spin–orbit coupling than it started with.", "In HSE06 the level to the charge -2 lies well inside the conduction band, and isn't listed.", "In HSE06 the charge -1 is stable over less than 0.15 eV, which is within the method's error."], "host_values": {"lattice_constants_Å": {"HSE06": [3.598], "r²SCAN+rVV10": [3.577], "rev-vdW-DF2": [3.61]}, "bonds_in_HSE06_Å": {"Ga–S": [2.33], "Ga–Ga": [2.46]}, "band_gap_eV": {"HSE06": 3.24, "screened hybrid": 4.29, "r²SCAN+rVV10": 2.81, "rev-vdW-DF2": 2.43, "r²SCAN+rVV10 with spin–orbit coupling": 2.8, "G₀W₀ from r²SCAN, on HSE06's structure": 4.25}, "valence_band_from_the_vacuum_eV": {"HSE06": -6.78, "screened hybrid": -7.34, "r²SCAN+rVV10": -6.49, "rev-vdW-DF2": -6.45, "r²SCAN+rVV10 with spin–orbit coupling": -6.49}, "static_screening_length_in_r²SCAN+rVV10_Å": 32.8, "carriers_trapped_by_the_perfect_sheet": {"about": "In the same cells and methods, the sheet with no defect was searched for a pair of holes or of electrons that traps itself, from joined atoms and broken bonds, and in HSE06 for a single carrier, from a few distortions. A positive depth means that they are lower trapped than in the band, and a negative one that the state is metastable. No barrier to trapping was calculated, and none of this was checked against a measurement.", "states": [{"carriers": "two electrons", "structure_in_HSE06": "Of the host's atoms, these have drawn together: Ga–Ga from 4.36 to 2.71 Å. Of the host's atoms, these have drawn apart: Ga–S from 2.33 to 3.26 Å and Ga–S from 2.33 to 3.27 Å.", "transition": "(0/-2)", "below_the_conduction_band_eV": {"HSE06": -0.64, "screened hybrid": -0.13, "r²SCAN+rVV10": -0.77}}, {"carriers": "a hole", "structure_in_HSE06": "No bond is made or broken. The largest moment is 0.12 μB, on Ga.", "transition": "(+1/0)", "above_the_valence_band_eV": {"HSE06": -0.27, "screened hybrid": 0.25}}, {"carriers": "two holes", "structure_in_HSE06": "Of the host's atoms, these have drawn apart: Ga–Ga from 2.46 to 4.32 Å.", "transition": "(+2/0)", "above_the_valence_band_eV": {"HSE06": -0.43, "screened hybrid": 0.01, "r²SCAN+rVV10": -0.83}}]}, "formation_energy_eV_per_formula_unit": {"HSE06": -1.55, "r²SCAN+rVV10": -1.46, "rev-vdW-DF2": -1.28}}, "formation_energy_when_neutral_eV": {"caution": "Some of these results are doubtful; see the notes after them.", "from solid Bi (R-3m)": {"HSE06": 2.27, "r²SCAN+rVV10": 2.34, "rev-vdW-DF2": 2.53}, "notes_on_the_results": {"caution": ["At the charge 0, r²SCAN+rVV10 has another shape or spin than HSE06, and rev-vdW-DF2 starts from that."]}}, "energy_released_as_the_free_neutral_atom_joins_the_sheet_eV": {"HSE06": 0.02, "r²SCAN+rVV10": 0.21, "rev-vdW-DF2": 0.25}, "charge_with_the_Fermi_level_at_mid_gap": {"HSE06": "0", "screened hybrid": "0", "r²SCAN+rVV10": "0", "rev-vdW-DF2": "0"}, "charges_stable_within_the_gap": {"HSE06": [1, 0, -1], "screened hybrid": [1, 0, -1]}, "charge_transition_levels": [{"transition": "(+2/+1)", "from_the_vacuum_eV": {"HSE06": -7.28, "screened hybrid": -7.46, "r²SCAN+rVV10": -7.31, "rev-vdW-DF2": -7.12, "r²SCAN+rVV10 with spin–orbit coupling": -7.51}, "above_the_valence_band_eV": {"HSE06": -0.5, "screened hybrid": -0.12, "r²SCAN+rVV10": -0.82, "rev-vdW-DF2": -0.67, "r²SCAN+rVV10 with spin–orbit coupling": -1.02}, "below_the_conduction_band_eV": {"HSE06": 3.74, "screened hybrid": 4.41, "r²SCAN+rVV10": 3.63, "rev-vdW-DF2": 3.1, "r²SCAN+rVV10 with spin–orbit coupling": 3.82}, "notes_on_the_results": {"caution": ["In HSE06 and the screened hybrid the perfect sheet's own level for trapped holes is deeper than this one or within 0.2 eV of it, so in this step the defect holds them little better, if at all."]}}, {"transition": "(+1/0)", "caution": "Some of these results are doubtful; see the notes after them.", "from_the_vacuum_eV": {"HSE06": -5.47, "screened hybrid": -5.55, "r²SCAN+rVV10": -5.44, "rev-vdW-DF2": -5.39, "r²SCAN+rVV10 with spin–orbit coupling": -5.45}, "above_the_valence_band_eV": {"HSE06": 1.3, "screened hybrid": 1.78, "r²SCAN+rVV10": 1.06, "rev-vdW-DF2": 1.06, "r²SCAN+rVV10 with spin–orbit coupling": 1.04}, "below_the_conduction_band_eV": {"HSE06": 1.93, "screened hybrid": 2.51, "r²SCAN+rVV10": 1.75, "rev-vdW-DF2": 1.37, "r²SCAN+rVV10 with spin–orbit coupling": 1.76}, "notes_on_the_results": {"caution": ["At the charge 0, r²SCAN+rVV10 has another shape or spin than HSE06, and rev-vdW-DF2 starts from that."]}}, {"transition": "(0/-1)", "caution": "Some of these results are doubtful; see the notes after them.", "from_the_vacuum_eV": {"HSE06": -3.59, "screened hybrid": -3.53, "r²SCAN+rVV10": -3.51, "rev-vdW-DF2": -4.02, "r²SCAN+rVV10 with spin–orbit coupling": -3.28}, "above_the_valence_band_eV": {"HSE06": 3.19, "screened hybrid": 3.81, "r²SCAN+rVV10": 2.98, "rev-vdW-DF2": 2.42, "r²SCAN+rVV10 with spin–orbit coupling": 3.21}, "below_the_conduction_band_eV": {"HSE06": 0.05, "screened hybrid": 0.48, "r²SCAN+rVV10": -0.18, "rev-vdW-DF2": 0.01, "r²SCAN+rVV10 with spin–orbit coupling": -0.41}, "notes_on_the_results": {"caution": ["At the charge 0, r²SCAN+rVV10 has another shape or spin than HSE06, and rev-vdW-DF2 starts from that."]}}], "agreement_of_the_methods": "HSE06, r²SCAN+rVV10 and rev-vdW-DF2 agree on the sign of the formation energy from the elements, and span 0.26 eV, or 10% of the largest. HSE06, screened hybrid, r²SCAN+rVV10 and rev-vdW-DF2 agree on its charge at mid-gap. From the vacuum, the 4 functionals' (+2/+1) levels span 0.34 eV, or 11% of HSE06's gap. From the vacuum, the 4 functionals' (+1/0) levels span 0.16 eV, or 5% of HSE06's gap. From the vacuum, the 4 functionals' (0/-1) levels span 0.51 eV, or 16% of HSE06's gap.", "states": [{"charge": 2, "method": "HSE06", "net_spin_μB": 1, "structure": "One Bi lies 1.92 Å beyond the sheet's outer plane of atoms, bridging two atoms, with 2 S at 2.62 Å.", "largest_moments_μB": ["Bi 0.82"], "Bader_charges_e": ["Bi +1.07"], "one_electron_levels_in_the_gap_eV": {"HSE06": ["1.75: up, empty, 54% on Bi, 26% on S, 19% on Ga", "1.82: up, empty, 43% on Bi, 31% on S, 26% on Ga", "3.06: up, empty, 57% on Ga, 38% on S", "1.23: down, empty, 69% on Bi, 20% on S, 11% on Ga", "2.02 (×2): down, empty, 47% on Bi, 28% on S, 25% on Ga", "3.08: down, empty, 56% on Ga, 38% on S, 6% on Bi"], "r²SCAN+rVV10 with spin–orbit coupling": ["0.25: empty", "1.29: empty", "1.60: empty", "1.88: empty", "1.92: empty", "2.63 (×2): empty", "2.67 (×2): empty", "2.77 (×2): empty"]}, "charge_correction_eV": 3.47, "nearest_atoms": ["Bi 0.00 0.00 4.12", "S -0.83 -1.48 2.14", "S 0.87 1.47 2.14", "Ga 1.07 -0.61 0.94", "S -2.70 1.56 2.25", "S 2.72 -1.57 2.23"]}, {"charge": 1, "method": "HSE06", "net_spin_μB": 2, "structure": "One Bi lies 2.46 Å beyond the sheet's outer plane of atoms, in line with a site of S along the normal, with 1 S at 2.60 Å.", "largest_moments_μB": ["Bi 1.81"], "Bader_charges_e": ["Bi +0.63"], "one_electron_levels_in_the_gap_eV": {"HSE06": ["2.56: up, empty, 46% on Bi, 28% on Ga, 26% on S", "2.11 (×2): down, empty, 79% on Bi, 14% on S, 7% on Ga", "2.90: down, empty, 47% on Ga, 30% on S, 24% on Bi"], "r²SCAN+rVV10 with spin–orbit coupling": ["1.22 (×2): empty", "2.45 (×2): empty"]}, "charge_correction_eV": 0.93, "nearest_atoms": ["Bi 0.00 0.00 4.72", "S 0.00 0.00 2.12", "Ga 1.92 1.11 1.16", "Ga 0.00 -2.22 1.16", "Ga -1.93 1.11 1.16"], "next_states_found": [{"higher_by_eV": {"HSE06": 0.46}, "net_spin_μB": 0, "structure": "One Bi lies 2.02 Å beyond the sheet's outer plane of atoms, bridging two atoms, with 2 S at 2.68 Å."}]}, {"charge": 0, "method": "HSE06", "net_spin_μB": 3, "structure": "One Bi lies 3.78 Å beyond the sheet's outer plane of atoms, in a hollow, with 3 S at 4.32 Å. No covalent bond's length joins the Bi to the sheet.", "largest_moments_μB": ["Bi 2.89"], "Bader_charges_e": ["Bi +0.02"], "one_electron_levels_in_the_gap_eV": {"HSE06": ["0.99 (×2): up, filled, 97% on Bi", "1.06: up, filled, 90% on Bi, 8% on S"], "r²SCAN+rVV10 with spin–orbit coupling": ["0.35: filled", "0.94: filled", "1.82: filled"]}, "nearest_atoms": ["Bi 0.00 0.00 6.08", "S -1.80 1.04 2.30", "S 1.80 1.04 2.30", "S 0.00 -2.08 2.30", "Ga 0.00 2.07 1.23", "Ga -1.80 -1.04 1.23", "Ga 1.80 -1.04 1.23"], "next_states_found": [{"higher_by_eV": {"HSE06": 0.53}, "net_spin_μB": 1, "structure": "One Bi lies 2.52 Å beyond the sheet's outer plane of atoms, in line with a site of S along the normal, with 1 S at 2.60 Å."}, {"higher_by_eV": {"HSE06": 1.13}, "net_spin_μB": 3, "structure": "One Ga lies 1.90 Å outwards from a site of Ga, with 3 S at 2.35 Å and 1 Bi at 2.69 Å. From it, that site's other neighbours are 1 Ga at 4.40 Å. One Bi lies 3.52 Å beyond the sheet's outer plane of atoms, in line with a site of Ga along the normal, with 1 Ga at 2.69 Å."}]}, {"charge": -1, "method": "HSE06", "net_spin_μB": 2, "structure": "One Ga lies 1.81 Å outwards from a site of Ga, with 3 S at 2.34 Å and 1 Bi at 2.70 Å. From it, that site's other neighbours are 1 Ga at 3.85 Å. One Bi lies 3.44 Å beyond the sheet's outer plane of atoms, in line with a site of Ga along the normal, with 1 Ga at 2.70 Å.", "largest_moments_μB": ["Bi 1.88", "Ga 0.06"], "Bader_charges_e": ["Ga +1.02", "Bi -0.02"], "one_electron_levels_in_the_gap_eV": {"HSE06": ["0.06 (×2): up, filled, 62% on S, 34% on Ga, 5% on Bi", "0.17: up, filled, 50% on S, 35% on Ga, 15% on Bi", "0.50 (×2): up, filled, 83% on Bi, 10% on S, 8% on Ga", "0.88: up, filled, 51% on S, 49% on Ga", "0.08 (×2): down, filled, 65% on S, 35% on Ga", "0.35: down, filled, 39% on S, 35% on Ga, 26% on Bi", "0.88: down, filled, 51% on S, 49% on Ga", "2.88 (×2): down, empty, 76% on Bi, 14% on Ga, 10% on S"], "r²SCAN+rVV10 with spin–orbit coupling": ["0.03 (×2): filled", "0.09 (×4): filled", "0.87 (×2): filled", "0.92 (×2): filled", "2.13 (×2): empty"]}, "charge_correction_eV": 0.79, "nearest_atoms": ["Ga 0.00 -0.01 3.09", "Bi -0.01 0.01 5.79", "Ga 0.00 -0.01 -0.76", "S -1.95 -1.14 2.47", "S 1.96 -1.14 2.47", "S 0.00 2.25 2.47", "Ga -1.78 3.08 1.21", "Ga 1.79 3.08 1.21", "Ga -3.56 0.00 1.22", "Ga 3.57 0.00 1.22", "Ga -1.77 -3.09 1.22", "Ga 1.78 -3.09 1.22"], "next_states_found": [{"higher_by_eV": {"HSE06": 0.49}, "net_spin_μB": 0, "structure": "One S lies 0.39 Å outwards and 1.04 Å sideways from a site of S, with 2 Ga at 2.29 Å and 1 Bi at 2.54 Å. From it, that site's other neighbours are 1 Ga at 3.35 Å. One Bi lies 1.74 Å outwards and 1.09 Å sideways from a site of S, with 1 S at 2.54 Å and 1 Ga at 2.66 Å. The sheet bends by 0.3 Å across the cell."}]}], "lowest_neutral_shapes_of_the_search": [{"method": "r²SCAN+rVV10, roughly, in the small cell", "above_the_lowest_eV": 0.0, "net_spin_μB": 3, "structure": "One Bi lies 3.26 Å beyond the sheet's outer plane of atoms, in a hollow, with 3 S at 3.87 Å. No covalent bond's length joins the Bi to the sheet."}, {"method": "r²SCAN+rVV10, roughly, in the small cell", "above_the_lowest_eV": 0.49, "net_spin_μB": 1, "structure": "One Bi lies 2.48 Å beyond the sheet's outer plane of atoms, in line with a site of S along the normal, with 1 S at 2.59 Å."}, {"method": "r²SCAN+rVV10, roughly, in the small cell", "above_the_lowest_eV": 1.01, "net_spin_μB": 1, "structure": "One S lies 0.51 Å outwards and 1.06 Å sideways from a site of S, with 2 Ga at 2.34 Å and 1 Bi at 2.52 Å. From it, that site's other neighbours are 1 Ga at 3.49 Å. One Bi lies 1.64 Å outwards and 1.17 Å sideways from a site of S, with 1 S at 2.52 Å and 1 Ga at 2.69 Å."}, {"method": "r²SCAN+rVV10, roughly, in the small cell", "above_the_lowest_eV": 1.24, "net_spin_μB": 1, "structure": "One Ga lies 1.87 Å outwards from a site of Ga, with 3 S at 2.33 Å and 1 Bi at 2.68 Å. From it, that site's other neighbours are 1 Ga at 4.29 Å. One Bi lies 3.47 Å beyond the sheet's outer plane of atoms, in line with a site of Ga along the normal, with 1 Ga at 2.68 Å."}], "run_times": ["r²SCAN+rVV10 single point in our DFT code (48 atoms): 14 s on 4 vCPUs (AMD EPYC).", "r²SCAN+rVV10 rough relaxations of the search, up to eight in turn, in our DFT code, 23 runs (49 atoms): 95 to 6,512 s each on 4 vCPUs (AMD EPYC, Intel Xeon).", "relaxations with a learned potential, and not DFT (49 atoms): 11 s on one shared H100.", "relaxations with the learned potential PET-MAD, and not DFT (49 atoms): 66 s on 16 vCPUs (Intel Xeon).", "r²SCAN+rVV10 single point in our DFT code, 7 runs (144 to 145 atoms): 38 to 305 s each on 16 vCPUs (AMD EPYC, Intel Xeon, Intel Xeon 6975P-C).", "r²SCAN+rVV10 relaxation in our DFT code, 9 runs (145 atoms): 101 to 800 s each on 16 vCPUs (AMD EPYC, Intel Xeon).", "HSE06 single point in our DFT code (144 atoms): 14 s on one H200.", "HSE06 relaxation in our DFT code, 15 runs (145 atoms): 282 to 1,337 s each on 16 vCPUs (AMD EPYC, Intel Xeon, Intel Xeon 6975P-C).", "HSE06 relaxation in our DFT code (145 atoms): 20 s on one H100.", "HSE06 search for a lower electronic state in our DFT code, 5 runs (145 atoms): 30 to 38 s each on one H100.", "r²SCAN+rVV10 search for a lower electronic state in our DFT code, 5 runs (145 atoms): 211 to 773 s each on 16 vCPUs (AMD EPYC, Intel Xeon).", "screened hybrid single point in our DFT code (144 atoms): 35 s on one H200.", "screened hybrid single point with a search for a lower electronic state in our DFT code, 5 runs (145 atoms): 96 to 135 s each on one H100.", "rev-vdW-DF2 single point in our DFT code (144 atoms): 43 s on 16 vCPUs (AMD EPYC).", "rev-vdW-DF2 relaxation with a search for a lower electronic state in our DFT code, 5 runs (145 atoms): 177 to 485 s each on 16 vCPUs (AMD EPYC, Intel Xeon).", "r²SCAN+rVV10 spin–orbit single point in our DFT code (144 atoms): 12 s on one H200.", "r²SCAN+rVV10 spin–orbit single point with a search for a lower electronic state in our DFT code, 5 runs (145 atoms): 35 to 118 s each on one H100."]}